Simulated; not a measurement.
{"formula": "BaMn3Ti18O38", "space_group": "P-1", "property": "band gap", "method": {"name": "HSE06, without phonons or spin–orbit coupling", "program": "dft", "known_error": "In our tests on 44 magnetic insulators of 3d metals, HSE06 missed the measured gap, mostly an edge of absorption, by 0.7 eV on average, and was usually too wide."}, "notes": ["HSE06 can hold up moments and open a false gap in a compound that is really a metal, as many with one d electron or a mixed valence are.", "Coordinates of k are in the reciprocal axes of the conventional cell.", "The remaining notes are on the crystal's structure and ground state.", "The crystal's structure is within 0.1 Å of space group R-3.", "r²SCAN+U can choose the wrong magnetic order, or give one to a crystal that really has none.", "With a U, an order of the d orbitals can distort a crystal far more than it really does."], "caution": "The crystal's structure or ground state is in some doubt; see the notes after the results.", "structure": {"cell": {"a": 9.206, "b": 9.218, "c": 9.244, "alpha": 68.99, "beta": 69.08, "gamma": 69.11}, "sites": [["Ba", "1a", 0, 0, 0], ["Mn", "1h", 0.5, 0.5, 0.5], ["Mn", "2i", 0.31, 0.3091, 0.3101], ["Ti", "2i", 0.0211, 0.1233, 0.3477], ["Ti", "2i", 0.0866, 0.4711, 0.6367], ["Ti", "2i", 0.1204, 0.3544, 0.021], ["Ti", "2i", 0.1515, 0.7173, 0.3121], ["Ti", "2i", 0.2835, 0.6901, 0.8482], ["Ti", "2i", 0.3105, 0.1514, 0.7155], ["Ti", "2i", 0.3544, 0.0223, 0.1188], ["Ti", "2i", 0.3587, 0.9154, 0.5286], ["Ti", "2i", 0.4689, 0.6366, 0.0875], ["O", "2i", 0.0095, 0.4877, 0.8507], ["O", "2i", 0.0613, 0.7558, 0.8564], ["O", "2i", 0.0743, 0.2438, 0.7061], ["O", "2i", 0.081, 0.6994, 0.539], ["O", "2i", 0.1322, 0.4892, 0.3919], ["O", "2i", 0.1491, 0.9889, 0.5129], ["O", "2i", 0.1549, 0.9373, 0.2378], ["O", "2i", 0.2136, 0.2111, 0.2087], ["O", "2i", 0.2428, 0.1522, 0.9374], ["O", "2i", 0.2455, 0.7039, 0.0749], ["O", "2i", 0.2938, 0.9253, 0.7563], ["O", "2i", 0.2986, 0.4577, 0.9219], ["O", "2i", 0.3055, 0.3753, 0.627], ["O", "2i", 0.3703, 0.6953, 0.6254], ["O", "2i", 0.377, 0.6266, 0.3051], ["O", "2i", 0.3909, 0.132, 0.4911], ["O", "2i", 0.4586, 0.9229, 0.2975], ["O", "2i", 0.485, 0.852, 0.0093], ["O", "2i", 0.4894, 0.3925, 0.1321]], "relaxed_in": "r²SCAN+U (U = 1.7 eV on Mn and 1.4 eV on Ti)", "starting_structure": "a measured one from the Crystallography Open Database"}, "values": {"band_gap_eV": 1.06, "gap_type": "direct", "valence_top_at": "zone-boundary point k = (0.5, 0.5, 0)", "conduction_bottom_at": "zone-boundary point k = (0.5, 0.5, 0)", "least_direct_gap_eV": 1.06, "sizes_of_the_largest_moments_within_atomic_spheres_μB": {"Mn": 4.31, "Ti": 0.63}}, "ground_state": {"method": "r²SCAN+U", "program": "dft", "energy_above_hull_meV_per_atom": 0, "band_gap_eV": 0.48, "magnetic_order": "ferrimagnetic", "kind_of_order_is_decided_in_this_method": false}, "notes_on_the_results": {"notes": ["Both edges belong to the minority spin.", "The conduction bands are as low at Γ, to within 0.01 eV.", "The remaining notes are on the crystal's structure and ground state.", "The crystal's relaxation began in space group R-3 with 60 atoms in the primitive cell, and didn't keep that symmetry.", "The magnetic order is undecided, since the lowest states are too close to rank with confidence."]}, "run_times": {"this_property": ["HSE06 single point with band energies (60 atoms, 12 k-points, bands at 8 k-points, spin-polarised): 6.1 min on 32 vCPUs (AMD EPYC)."]}}